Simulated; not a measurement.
{"formula": "Ti2TaAu", "space_group": "P4/mmm", "property": "Bader charges", "method": {"name": "r²SCAN, with Bader's analysis of the density", "program": "our DFT code", "known_error": "In our tests on over 100 crystals, our DFT code's and VASP's mean charges of an element differed by 0.01 e in the median, and by about 0.3 e at most, in perchlorates, where our DFT code's match a calculation with all the electrons."}, "notes": ["A Bader charge is not an oxidation state: in a salt it's usually smaller, and in an alloy it also counts how the atoms share the space.", "Our own script averages the atoms' charges, and gives any maximum of the density on a bond between two like atoms of a non-metal or metalloid to those atoms.", "Electrons between the atoms, as in an electride, count as an atom's unless the density has a maximum there.", "The values leave out spin–orbit coupling."], "values": {"mean_charges_e": {"Ti": 1.11, "Ta": -0.72, "Au": -1.5}, "mean_basin_volumes_Å3": {"Ti": 11.2, "Ta": 21.7, "Au": 23.9}}, "structure": {"cell": {"a": 3.248, "c": 6.448}, "sites": [["Ti", "2g", 0, 0, 0.2441], ["Ta", "1c", 0.5, 0.5, 0], ["Au", "1d", 0.5, 0.5, 0.5]], "relaxed_in": "r²SCAN", "starting_structure": "a calculated one from the Alexandria database"}, "ground_state": {"method": "r²SCAN", "program": "our DFT code", "energy_above_hull_meV_per_atom": 61, "magnetic_order": "none"}, "run_times": {"this_property": ["Our DFT code, r²SCAN single point with Bader charges (4 atoms, 3,200 k-points): 17 s on 4 vCPUs (AMD EPYC)."]}}